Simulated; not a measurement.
{"formula": "Na3MoO4Cl", "space_group": "P4/nmm", "property": "each d shell's own U and V, and the gap and moments with them", "method": {"name": "linear response for U and V in r²SCAN, starting from the crystal as relaxed in r²SCAN", "program": "dft", "settings": {"element": "Mo"}, "run_in": "r²SCAN+U+V", "as_run": ["The DFT code calculated U and V by linear response in r²SCAN, without spin and with no atom moved, and repeated that until they were self-consistent."], "by_quantity": ["band gap: r²SCAN with its own U and V"], "in_general": "U, the repulsion within a d shell, and V, that with the ligands' p shells, come from their occupations' response to shifted levels, self-consistently in r²SCAN, on the ground state's structure and magnetic order. A U belongs to its functional and orbitals, here the 2+ ions'. Gaps missed measured ones by 0.4 eV on average in chlorides, bromides and chalcogenides, and 1 in oxides. MnF₂'s is over 3 eV too narrow. The DFT code calculates the states, their responses and each U and V. Our own scripts take means, gaps and orbitals' shares from its outputs, and the middle of any V that it gives only as a range.", "caveats": ["U and V are calculated, but the orbitals on which they act were chosen here partly for giving gaps nearer to some measured ones, perhaps including this crystal's."]}, "notes": ["The DFT code calculated U and V by linear response in r²SCAN, without spin and with no atom moved, and repeated that until they were self-consistent."], "values": {"mean_U_by_linear_response_in_r²SCAN_in_eV": 2.92, "mean_V_to_the_ligands_by_linear_response_in_r²SCAN_in_eV": 1.18, "band_gap_by_r²SCAN+U+V_in_eV": 5.37, "band_gap_by_r²SCAN+U_with_its_own_U_and_no_V_in_eV": 4.91, "largest_moment_of_an_atom_by_r²SCAN+U+V_in_μB": 0}, "structure": {"origin_choice": 2, "cell": {"a": 7.456, "c": 5.304}, "sites": [["Na", "2c", 0.25, 0.25, 0.3566], ["Na", "4d", 0, 0, 0], ["Mo", "2b", 0.75, 0.25, 0.5], ["O", "8i", 0.25, 0.5602, 0.299], ["Cl", "2c", 0.25, 0.25, 0.8415]], "relaxed_in": "r²SCAN", "starting_structure": "a measured one from the Crystallography Open Database"}, "notes_on_the_results": {"notes": ["U: Mo 2.92 eV. V: Mo–O 1.18 eV at 1.77 Å.", "Raising the d levels of one Mo atom drives electrons out of its shell at 0.421 per eV with the potential held, and at 0.161 once the other electrons have responded. U is roughly the difference of those two rates' reciprocals.", "Occupations of the natural d orbitals, out of 1: Mo, 3.85 electrons, 0.40 × 3, 0.36 × 2 of each spin.", "Band gap: U and V give 5.37 eV, the same U alone gives 4.91 eV, and plain r²SCAN gives 4.80 eV.", "Within 0.3 eV of the k-mesh's band edges, the valence band is 88% O p and 10% Cl p, and the conduction band 47% Mo d, 20% O p and 32% other orbitals. Here d is counted on the 2+ ions' orbitals, and the other orbitals are all the rest, such as s bands and the other cations' empty shells."]}, "run_times": {"this_calculation": ["r²SCAN+U+V self-consistent Hubbard parameters by DFPT with ground states and bands (18 atoms, 8 k-points, 8-point q-mesh): 4.5 min on 16 vCPUs (Intel Xeon)."]}}